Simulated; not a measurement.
{"formula": "CaCO3", "space_group": "Pnma", "property": "relaxed structure and ground state", "method": {"name": "PBE", "program": "dft", "in_general": "The crystal is relaxed with density functional theory in a plane-wave PAW code, using PBE, a GGA functional, with spin. DFT starts from a learned potential's guess (PET-MAD or PET-OMat) where that lies near the starting structure, and from the starting structure too where the guess goes far. A few collinear magnetic orders are tried wherever a moment survives, and the relaxation keeps the starting symmetry unless such an order lowers it. All this is at 0 K, for perfectly ordered crystals, without zero-point energy, spin–orbit coupling, a Hubbard U or long-range dispersion forces."}, "structure": {"cell": {"a": 5.817, "b": 5.006, "c": 8.023}, "sites": [["Ca", "4c", 0.2411, 0.25, 0.085], ["C", "4c", 0.0832, 0.25, 0.738], ["O", "4c", 0.0923, 0.25, 0.5777], ["O", "8d", 0.0859, 0.0263, 0.8196]], "relaxed_in": "PBE", "starting_structure": "a measured one from the Crystallography Open Database", "before_relaxation": {"space_group": "Pnma", "cell": {"a": 5.743, "b": 4.962, "c": 7.969}, "sites": [["Ca", "4c", 0.2401, 0.25, 0.085], ["C", "4c", 0.0824, 0.25, 0.7381], ["O", "4c", 0.0945, 0.25, 0.5776], ["O", "8d", 0.0873, 0.025, 0.8199]]}}, "values": {"volume_Å3_per_atom": 11.68, "density_g_per_cm3": 2.85, "formation_energy_eV_per_atom": -2.251, "band_gap_eV": 4.24, "least_direct_gap_eV": 4.24, "magnetic_order": "none"}, "measured": ["Measured at an unlisted temperature: a = 5.743 Å, b = 4.962 Å and c = 7.969 Å (Caspi et al., Acta Crystallographica B, 2005; COD 2100187). The relaxed volume is 2.9% larger. In the measured cell, the relaxed fractional coordinates put every atom within 0.02 Å of its measured place."], "notes_on_the_results": {"notes": ["Relaxed CaCO₃: space group Pnma, 20 atoms in the primitive cell, 11.68 Å³ per atom, 2.85 g/cm³", "Neighbours: Ca has 9 O at 2.42 to 2.68 Å. C has 3 O (1 at 1.29 and 2 at 1.30 Å). O1 has 1 C at 1.29 Å and 3 Ca (1 at 2.42 and 2 at 2.68 Å). O2 has 1 C at 1.30 Å and 3 Ca (1 at 2.47, 1 at 2.54 and 1 at 2.57 Å). The shortest Ca–C distance is 2.93 Å and Ca–Ca 3.93 Å.", "Formation energy: −2.251 eV per atom, from fcc Ca (space group Fm-3m), graphite (space group P6_3/mmc) and O₂ molecules.", "Magnetism: no moments survive from a start with parallel spins.", "Band gap (PBE): 4.24 eV, direct, at Γ. The valence bands are as high at a point near k = (0.33, 0, 0), to within 0.01 eV. Here k is in the reciprocal axes of the conventional cell."]}, "run_times": {"this_calculation": ["PBE single point, 2 runs (20 atoms): 6 s (180 k-points) and 10 s (54 k-points, spin-polarised) on 4 vCPUs (AMD EPYC).", "PBE relaxation (20 atoms, 54 k-points, 10 steps): 30 s on 4 vCPUs (AMD EPYC).", "PBE single point with band energies (20 atoms, 54 k-points, bands at 79 k-points): 7 s on 16 vCPUs (AMD EPYC).", "PBE single point with band energies (20 atoms, 54 k-points, bands at 15 k-points): 9 s on 4 vCPUs (Intel Xeon).", "Together these used 5.5 vCPU-minutes."]}}